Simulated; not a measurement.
{"formula": "ZrGaH", "space_group": "Pnma", "property": "electric field gradients and quadrupole couplings", "method": {"name": "r²SCAN", "program": "dft", "known_error": "In our tests on 74 crystals, 83 quadrupole couplings of various elements lay typically 10% from the measured ones, and within 25% four times in five, though small ones can be far off."}, "notes": ["The gradients are for atoms at rest. Vzz is the tensor's principal value of largest size. A coupling is the size of eQVzz/h, for the isotope's tabulated quadrupole moment Q (Stone, IAEA, INDC(NDS)-0833, 2021).", "Our tests had no ²H."], "caution": "Some of these results are doubtful; see the notes after them.", "values": {"sites": {"Zr": {"Vzz_1e21_V_per_m2": -1.74, "asymmetry": 0.91, "isotope": "91Zr", "quadrupole_coupling_size_MHz": 7.4, "highest_NQR_line_MHz": 1.99}, "Ga": {"Vzz_1e21_V_per_m2": 2.14, "asymmetry": 0.69, "Vzz_axis": "at 58° to its shortest bond (to Ga)", "isotope": "69Ga", "quadrupole_coupling_size_MHz": 8.85, "highest_NQR_line_MHz": 4.77}, "H": {"Vzz_1e21_V_per_m2": -0.32, "asymmetry": 0.05, "isotope": "2H", "quadrupole_coupling_size_MHz": 0.022, "highest_NQR_line_MHz": 0.017}}}, "structure": {"cell": {"a": 7.182, "b": 3.848, "c": 5.627}, "sites": [["Zr", "4c", 0.1678, 0.25, 0.1113], ["Ga", "4c", 0.0406, 0.25, 0.6247], ["H", "4c", 0.3807, 0.25, 0.4499]], "relaxed_in": "r²SCAN", "starting_structure": "a calculated one from the Alexandria database"}, "ground_state": {"method": "r²SCAN", "program": "dft", "energy_above_hull_meV_per_atom": 4, "magnetic_order": "none"}, "notes_on_the_results": {"notes": ["By Löwdin's projections, Ga's p orbital along the axis of Vzz holds 0.80 electrons, and the two across it 0.82 each on average. These counts move charge from anions to cations, so they compare only between sites with like neighbours, and to about 0.03 electron. In our tests an imbalance of under 0.2 electron followed the gradient poorly.", "At Zr and H, a coarser mesh of k-points may change the gradient by up to a quarter, or by 0.04 × 10²¹ V/m² where it is small.", "Where the asymmetry is near 1, Vzz's sign and axis say little."]}, "run_times": {"this_property": ["r²SCAN single point with electric field gradients (12 atoms, 1,152 k-points): 27 s on 16 vCPUs (Intel Xeon).", "r²SCAN single point with electric field gradients (12 atoms, 540 k-points): 27 s on 4 vCPUs (Intel Xeon).", "r²SCAN single point (12 atoms, 540 k-points): 39 s on 4 vCPUs (Intel Xeon).", "Together these used 12 vCPU-minutes."]}}